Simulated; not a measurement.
{"formula": "Ca3(BO3)As", "space_group": "P6_3/mmc", "property": "lattice thermal conductivity", "of": {"temperature_K": 300}, "method": {"name": "the phonons' Boltzmann equation with three-phonon, four-phonon and isotope scattering, and wave-like tunnelling between branches, on forces from r²SCAN", "program": "The DFT code, phono3py 4.13 and FourPhonon 1.3, with our own scripts for the force constants", "known_error": "In our test of r²SCAN near 300 K on 44 crystals that are bonded in three dimensions, it lay typically 13% above single crystals' measured values and 50% above polycrystals', and one in ten was off by a factor of 2."}, "notes": ["The crystal is taken as perfectly ordered, and any mixing of its elements on one kind of site, as in a solid solution, would usually lower the conductivity, and greatly if their masses differ widely.", "The conductivity is a mean over directions, for the perfect lattice as it is at 0 K, whether or not that survives to this temperature.", "The force constants were fitted to the forces in 54 randomly displaced supercells, with Born charges found by perturbation theory with r²SCAN.", "The strongest bonds set the cubic forces' share, which says little of a loosely held atom.", "The carriers' medians are weighted by the heat that each mode carries, and that of the free path needn't be the product of the other two. These medians follow whichever modes still carry the heat, so more scattering can raise them.", "Branches are counted from the lowest at each wavevector.", "The phonons' mesh has 405 wavevectors, and a listed mode's share of the heat is that of all its equivalent wavevectors together. The modes nearest Γ also stand for the longer waves that the mesh misses, so their shares, and those of the lowest frequencies, depend on the mesh.", "Tunnelling between branches is in the conductivity, and is left out of the shares of the heat and of the medians.", "An element's sites are numbered in the order in which the structure lists them.", "Wavevectors q are in the reciprocal axes of the conventional cell.", "The remaining notes are on the crystal's structure and ground state.", "The gap in r²SCAN is typically 20 to 30% too narrow, by our tests."], "structure": {"cell": {"a": 5.072, "c": 12.116}, "sites": [["Ca", "2b", 0, 0, 0.25], ["Ca", "4f", "1/3", "2/3", 0.6057], ["B", "2c", "1/3", "2/3", 0.25], ["As", "2a", 0, 0, 0], ["O", "6h", 0.4891, 0.9782, 0.25]], "relaxed_in": "r²SCAN", "starting_structure": "a calculated one, made by putting other elements into a structure from the Materials Project or the Crystallography Open Database and relaxing it with the learned potential PET-OMat"}, "values": {"conductivity_W_per_m_K": 3.2, "conductivity_by_axis_W_per_m_K": {"a": 3.0, "b": 3.0, "c": 3.4}, "isotopically_pure_conductivity_W_per_m_K": 3.2, "conductivity_in_100_nm_grains_W_per_m_K": 2.5, "conductivity_by_axis_within_one_100_nm_grain_W_per_m_K": {"a": 2.6, "b": 2.6, "c": 2.2}, "frequency_below_which_heat_is_carried_in_100_nm_grains_cm-1": {"50%": 89, "90%": 219}, "percent_of_heat_by_the_lowest_three_branches_in_100_nm_grains": 50, "lattice_thermal_diffusivity_mm2_per_s": 1.7, "isochoric_heat_capacity_MJ_per_m3_K": 1.88, "heat_carriers": {"median_free_path_nm": 16, "median_speed_km_per_s": 3.1, "median_lifetime_ps": 5.6, "percent_of_heat_capacity_that_carries_half_the_heat": 1.2}, "frequency_below_which_heat_is_carried_cm-1": {"50%": 72, "90%": 195}, "percent_of_heat_by_frequency_cm-1": {"0 to 50": 26, "50 to 75": 25, "75 to 100": 19, "100 to 125": 10, "125 to 150": 3, "150 to 175": 5, "175 to 200": 2, "200 to 225": 4, "225 to 250": 2, "over 250": 4}, "percent_of_heat_by_branch": {"1": 23, "2": 14, "3": 21, "4": 5, "5": 8, "6": 5, "7 to 48": 24}, "modes_that_carry_the_most_heat": [{"branch": 3, "at": "q = (0, 0, 1/5)", "equivalent_wavevectors": 2, "frequency_cm-1": 32, "speed_km_per_s": 5.7, "lifetime_ps": 73, "percent_of_heat": 7.8}, {"branch": 1, "at": "q = (1/9, 0, 1/5)", "equivalent_wavevectors": 12, "frequency_cm-1": 37, "speed_km_per_s": 3.6, "lifetime_ps": 18, "percent_of_heat": 5.7}, {"branch": 3, "at": "q = (1/9, 0, 1/5)", "equivalent_wavevectors": 12, "frequency_cm-1": 64, "speed_km_per_s": 5.6, "lifetime_ps": 6.3, "percent_of_heat": 5.1}, {"branch": 3, "at": "q = (1/9, 0, 0)", "equivalent_wavevectors": 6, "frequency_cm-1": 58, "speed_km_per_s": 6.0, "lifetime_ps": 6.6, "percent_of_heat": 3.8}, {"branch": 1, "at": "q = (1/9, 0, 0)", "equivalent_wavevectors": 6, "frequency_cm-1": 29, "speed_km_per_s": 3.4, "lifetime_ps": 19, "percent_of_heat": 3.4}, {"branch": 5, "at": "q = (1/9, 0, 2/5)", "equivalent_wavevectors": 12, "frequency_cm-1": 79, "speed_km_per_s": 4.9, "lifetime_ps": 5.6, "percent_of_heat": 2.6}, {"branch": 2, "at": "q = (1/9, 0, 2/5)", "equivalent_wavevectors": 12, "frequency_cm-1": 52, "speed_km_per_s": 3.4, "lifetime_ps": 9.7, "percent_of_heat": 2.1}, {"branch": 2, "at": "q = (1/9, 0, 1/5)", "equivalent_wavevectors": 12, "frequency_cm-1": 40, "speed_km_per_s": 3.7, "lifetime_ps": 5.9, "percent_of_heat": 2.0}], "heat_capacity_weighted_anharmonic_linewidth_percent_of_frequency": 2.6, "cubic_forces_at_classical_thermal_displacements_percent_of_harmonic": 14, "four_phonon_percent_of_heat_carrying_phonons_scattering": 11, "tunnelling_percent_of_conductivity": 9}, "ground_state": {"method": "r²SCAN", "program": "dft", "energy_above_hull_meV_per_atom": 0, "magnetic_order": "none"}, "notes_on_the_results": {"notes": ["The conductivity would be 14% higher without four-phonon scattering, and unchanged in the relaxation-time approximation.", "Our own correction for the longest sound waves, which phono3py's mesh samples poorly, gives 11% of the conductivity.", "The grains' walls are taken to scatter every phonon. The conductivity in grains includes 0.27 W/(m K) of tunnelling, which was calculated again with the walls' scattering added to the modes' widths. The values by axis within one grain include tunnelling.", "Tunnelling isn't calculated again for the mean values without four-phonon scattering and with one isotope of each element, but is held at 0.27 W/(m K).", "By the fitted force constants, the lowest optical mode at Γ is 82 cm⁻¹, moving the atoms mostly perpendicular to c, with 65% of its kinetic energy on Ca (38% on Ca2 and 27% on Ca1) and 28% on O; and the lowest mode of the waves that double the cell, at A, is 46 cm⁻¹, moving the atoms mostly perpendicular to c, with 47% of its kinetic energy on Ca (31% on Ca2 and 16% on Ca1), 30% on As and 19% on O. A mode can be low because its atoms are heavy, so these shares needn't show which atom is held most loosely.", "A separate calculation of its harmonic spectrum, by frozen waves, found no imaginary mode at its own wavevectors."]}, "run_times": {"this_property": ["Drawing of randomly displaced supercells: 2 s on 4 vCPUs (AMD EPYC).", "r²SCAN single point, 32 runs: from 12 s (48 atoms, 3 k-points) to 37 s (80 atoms, 2 k-points) on 4 vCPUs (AMD EPYC), summing to 11 min.", "r²SCAN single point, 26 runs: from 8 s (48 atoms, 2×2×2 k-mesh) to 22 s (80 atoms, 2×2×2 k-mesh) on 16 vCPUs (AMD EPYC), summing to 4.9 min.", "r²SCAN DFPT permittivity and Born charges with their ground state (16 atoms, 81 k-points, further k-points of its own for the field's response): 19 s on 16 vCPUs (AMD EPYC).", "phono3py and FourPhonon, phonon Boltzmann transport with three-phonon scattering and randomly sampled four-phonon processes, after a fit of force constants to given forces (16 atoms, 405 three-phonon q-points): 1.9 min on 16 vCPUs (AMD EPYC).", "Together these used 2.6 vCPU-hours."]}}